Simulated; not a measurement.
{"formula": "Ba(OH)I", "space_group": "Pnma", "property": "point defect", "of": {"defect": "N on O's site"}, "method": {"name": "DD-RSH-CAM supercell at one k-point, with the atoms held where r²SCAN+rVV10 left them after a search in PBEsol, and corrected for its size", "program": "VASP 6.6.1, with our DFT code for the band gap and the permittivities, and pydefect 0.10.1 for the correction", "known_error": "Four deep acceptors' levels were 0.4 to 1.2 eV deeper than measured."}, "notes": ["Charges from +3 to −1 were calculated, in a supercell of 64 atoms whose images lie 12.0 Å apart. There, at one mean-value k-point, away from Γ, VASP relaxed 19 defect structures with PBEsol, and then, with r²SCAN+rVV10, the best at each charge that the defect held. A relaxation stops, often at its first step in the second functional, once it is predicted to gain under 4 meV more in the first or 8 meV in the second, and that gain is counted. One that runs out of steps may have up to 50 meV left. The size correction (after Kumagai and Oba) uses a static permittivity of 7.2 to 9.9 by axis.", "The remaining notes are on the crystal's structure and ground state.", "The gap in r²SCAN+rVV10 is typically 20 to 30% too narrow, by our tests.", "With spin–orbit coupling a gap in r²SCAN+rVV10 is usually too narrow, so it needn't be nearer the real one than the gap without."], "caution": "Some of these results are doubtful; see the notes after them.", "structure": {"cell": {"a": 7.981, "b": 4.481, "c": 11.002}, "sites": [["Ba", "4c", 0.1884, 0.25, 0.0813], ["O", "4c", 0.3676, 0.25, 0.4646], ["H", "4c", 0.285, 0.25, 0.4005], ["I", "4c", 0.4695, 0.25, 0.8195]], "relaxed_in": "r²SCAN+rVV10", "starting_structure": "a calculated one from the Materials Project"}, "values": {"host_band_gap_eV": 6.61, "stable_charges": [3, 2, 1, 0, -1], "transition_levels": [{"charges": "+3/+2", "above_valence_band_eV": 0.2, "below_conduction_band_eV": 6.41}, {"charges": "+2/+1", "above_valence_band_eV": 1.55, "below_conduction_band_eV": 5.06}, {"charges": "+1/0", "above_valence_band_eV": 2.51, "below_conduction_band_eV": 4.1}, {"charges": "0/-1", "above_valence_band_eV": 3.89, "below_conduction_band_eV": 2.72}]}, "ground_state": {"method": "r²SCAN+rVV10", "program": "our DFT code", "energy_above_hull_meV_per_atom": 0, "magnetic_order": "none"}, "notes_on_the_results": {"notes": ["VASP then ran DD-RSH-CAM on five of the defect's structures and on the perfect cell, with the atoms held. Those are the states that were stable in r²SCAN or might become so, and the hybrid hasn't tested any other charge. The valence-band top is the perfect cell's highest level, moved by r²SCAN's step from its k-point to the true top, and the gap of 6.6 eV is DD-RSH-CAM's by our DFT code. These values leave out spin–orbit coupling, which narrows the ground state's gap by 0.28 eV. DD-RSH-CAM's share of exact exchange falls from 100% at short range to 29% at long range, which is the inverse of the crystal's electronic permittivity, and is half way between at 0.4 Å.", "As the Fermi level rises through the gap, the defect's charge goes from +3 to +2, then +1, then 0, then −1. (+3/+2) lies 0.20 eV above the valence-band top and 6.41 eV below the conduction-band bottom. (+2/+1) lies 1.55 eV above the valence-band top and 5.06 eV below the conduction-band bottom. (+1/0) lies 2.51 eV above the valence-band top and 4.10 eV below the conduction-band bottom. (0/−1) lies 3.89 eV above the valence-band top and 2.72 eV below the conduction-band bottom.", "Counting from the valence-band top, the study from r²SCAN+rVV10's energies, in HSE06's gap of 5.3 eV, has (+2/+1) at 0.56 eV; (+1/0) at 1.60 eV; (0/−1) at 2.72 eV. That puts (+2/+1) 4.72 eV, (+1/0) 3.68 eV and (0/−1) 2.55 eV below HSE06's conduction-band bottom.", "At a charge of −1, it has 1 H at 1.03 Å, where O had 1 H at 0.97 Å. At a charge of 0, with one unpaired electron and 91% of the atoms' spin on one N, it has 1 H at 1.03 Å, where O had 1 H at 0.97 Å. At a charge of +1, it has 1 H at 1.03 Å, where O had 1 H at 0.97 Å, and lies 0.7 Å off the site, and 2 H atoms have moved 1.4 to 1.6 Å off their sites. At a charge of +2, with one unpaired electron and 76% of the atoms' spin on one N, it has 1 H at 1.04 Å, where O had 1 H at 0.97 Å, and lies 0.7 Å off the site, and one H atom has moved 1.9 Å towards the defect's site. At a charge of +3, it has 1 H at 1.04 Å, where O had 1 H at 0.97 Å, and lies 2.3 Å off the site, and one I atom has moved 2.7 Å towards the defect's site.", "At a charge of +2, DD-RSH-CAM leaves a force of 1.9 eV/Å, net of any in the perfect cell, on an atom, so that state might gain up to some tenths of an eV by relaxing.", "That near the valence-band top, and at so high a charge, (+3/+2) may not lie in the gap at all, given the error of the correction for the cell's size.", "At a charge of +3 it has moved so far that it is really an interstitial beside a vacancy. Only the nearest neighbours are listed, so longer bonds may be left out.", "In the study in r²SCAN, the last hole at a charge of +3 and +2 is bound hardly more deeply, if at all, than one that traps itself in the perfect crystal, which gains 0.57 eV with its self-interaction avoided. So it may belong or pass to the host, and those charges may not be stable. In our tests on nine oxides of Zn, Cd or main-group metals, DD-RSH-CAM's gap was always wider than the measured one, by 0.7 eV on average. So this gap may be too wide, and levels may lie nearer one edge or both than is given."]}, "run_times": {"this_property": ["Our DFT code, r²SCAN DFPT permittivity and Born charges with their ground state (16 atoms, 30 k-points, further k-points of its own for the field's response): 22 s on 16 vCPUs (AMD EPYC).", "Our DFT code, RPA@r²SCAN dielectric matrix at one q-point with its ground state (16 atoms, 2 k-points, 1,641 empty bands, 150 eV screening cutoff): 38 s on 16 vCPUs (AMD EPYC).", "Our DFT code, DD-RSH-CAM single point (16 atoms, 20 k-points): 2.3 min on 16 vCPUs (Intel Xeon).", "Our DFT code, DD-RSH-CAM's screened stand-in single point with band energies (16 atoms, 20 k-points, bands at 3 k-points): 1.9 min on 16 vCPUs (AMD EPYC).", "Our DFT code, r²SCAN single point, 2 runs (16 atoms): 10 s (30 k-points) and 23 s (108 k-points) on 4 vCPUs (AMD EPYC).", "Our DFT code, r²SCAN single point with band energies (16 atoms, 30 k-points, bands at 66 k-points): 23 s on 16 vCPUs (Intel Xeon).", "Our DFT code, r²SCAN single point with band energies, 2 runs (16 atoms, 30 k-points): 13 s (bands at 6 k-points) and 14 s (bands at 9 k-points) on 4 vCPUs (AMD EPYC).", "Our DFT code, HSE06 single point with band energies (16 atoms, 20 k-points, bands at 2 k-points): 66 s on 16 vCPUs (AMD EPYC).", "Our DFT code, r²SCAN single point with band energies (16 atoms, 72 k-points, bands at 4 k-points): 18 s on 4 vCPUs (Intel Xeon).", "Our DFT code, r²SCAN DFPT Γ-point phonons, permittivity and Born charges with their ground state (16 atoms, 30 k-points, further k-points of its own for the field's response): 44 s on 16 vCPUs (AMD EPYC).", "pydefect, finite-size charge corrections, 25 runs: 2 to 4 s each on 4 vCPUs, summing to 65 s.", "Its runs, timed or not, include those on the perfect crystal, and the semilocal search for the defect's structures."]}}